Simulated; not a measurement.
{"formula": "TaRu2Pt", "space_group": "P4/mmm", "property": "electric field gradients and quadrupole couplings", "method": {"name": "r²SCAN", "program": "dft", "known_error": "These runs use's own PAW data, which differ from the ground state's."}, "notes": ["The gradients are for atoms at rest. Vzz is the tensor's principal value of largest size. A coupling is the size of eQVzz/h, for the isotope's tabulated quadrupole moment Q (Stone, IAEA, INDC(NDS)-0833, 2021).", "Spin–orbit coupling is left out, which can move the gradients at and beside Ta and Pt. In our tests it moved some heavy elements' by next to nothing, and Bi's in Bi₂Se₃ by over half.", "We haven't compared a gradient at Pt with measurement, so the known error doesn't cover it."], "caution": "Some of these results are doubtful; see the notes after them.", "structure": {"cell": {"a": 3.914, "c": 3.852}, "sites": [["Ta", "1a", 0, 0, 0], ["Ru", "2e", 0, 0.5, 0.5], ["Pt", "1c", 0.5, 0.5, 0]], "relaxed_in": "r²SCAN", "starting_structure": "a calculated one from the Alexandria database"}, "values": {"sites": {"Ta": {"Vzz_1e21_V_per_m2": -0.38, "asymmetry": 0.0, "isotope": "181Ta", "quadrupole_coupling_size_MHz": 29.1, "highest_NQR_line_MHz": 6.23}, "Ru": {"Vzz_1e21_V_per_m2": -0.91, "asymmetry": 0.79, "isotope": "101Ru", "quadrupole_coupling_size_MHz": 10.1, "highest_NQR_line_MHz": 2.78}, "Pt": {"Vzz_1e21_V_per_m2": -2.31, "asymmetry": 0.0, "Vzz_axis": "along c"}}}, "ground_state": {"method": "r²SCAN", "program": "dft", "energy_above_hull_meV_per_atom": 0, "magnetic_order": "none"}, "notes_on_the_results": {"notes": ["By Löwdin's projections in the DFT code, Pt's d orbitals hold 8.77 electrons, and dxy + dx²−y² − (dxz + dyz)/2 − dz² is 0.00, with z along the axis of Vzz. These counts move charge from anions to cations, so they compare only between sites with like neighbours, and to about 0.03 electron. A positive imbalance makes Vzz more positive, but uneven p orbitals, which aren't counted, often outweigh it.", "The gradient at Pt is what is left of large parts that cancel.", "At Ta and Ru, a coarser mesh of k-points may change the gradient by up to a quarter, or by 0.04 × 10²¹ V/m² where it is small."]}, "run_times": {"this_property": ["r²SCAN single point with electric field gradients (4 atoms, 16,758 k-points): 3.4 min on 4 vCPUs (Intel Xeon).", "r²SCAN single point with electric field gradients on a coarser k-mesh as a check (4 atoms, 6,656 k-points): 80 s on 4 vCPUs (Intel Xeon).", "r²SCAN single point (4 atoms, 3,528 k-points): 24 s on 4 vCPUs (AMD EPYC).", "Together these used 20 vCPU-minutes."]}}